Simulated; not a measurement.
{"series": "Ions by the loss of X from SiH2ClX, in the gas", "what_changes": "the ligand X", "about": "These values are gathered from the members' own records, and the series may have further members that aren't given here. A pair of members is compared in the methods that have both. The methods disagree on it if two put it in opposite orders, each by more than any stated margin, and it's otherwise too close to tell if one is within that margin. Signs are counted likewise. A percentage is null where the mean size is within the margin. Agreement between methods doesn't show that they're right.", "quantities": [{"quantity": "the threshold at 0 K of dissociative attachment, with the electron on what is lost, in eV", "methods_and_checks": ["A threshold is the least energy that an electron has to bring for the parts at rest, with no barrier or resonance calculated, and a negative one means that the step gives out energy. Single points in PySCF, in a triple-zeta basis with diffuse functions (quadruple zeta for CCSD(T)), on ωB97X-D3(BJ) structures, with a shared spin–orbit shift and, unless the value is vertical, zero-point energy. A member may never have been made. Each ion has the lowest form that any start reached. Other isomers weren't searched for, and may lie lower. Thresholds of attachment aren't checked against measurements."], "members": [{"member": "e⁻ + SiH2MeCl → SiH2Cl + CH3⁻ (X = Me)", "ωB97M-V": 3.89, "PBE0-D3(BJ)": 3.82, "r²SCAN-D4": 3.7, "B2GP-PLYP-D3(BJ)": 3.85, "CCSD(T)": 3.82}, {"member": "e⁻ + SiH2FCl → SiH2Cl + F⁻ (X = F)", "ωB97M-V": 3.27, "PBE0-D3(BJ)": 3.1, "r²SCAN-D4": 3.13, "B2GP-PLYP-D3(BJ)": 3.19, "CCSD(T)": 3.28}, {"member": "e⁻ + SiH2ClBr → SiH2Cl + Br⁻ (X = Br)", "ωB97M-V": 0.73, "PBE0-D3(BJ)": 0.65, "r²SCAN-D4": 0.58, "B2GP-PLYP-D3(BJ)": 0.7, "CCSD(T)": 0.7}, {"member": "e⁻ + SiH2ClI → SiH2Cl + I⁻ (X = I)", "ωB97M-V": 0.21, "PBE0-D3(BJ)": 0.17, "r²SCAN-D4": 0.06, "B2GP-PLYP-D3(BJ)": 0.22, "CCSD(T)": 0.18}], "agreement": {"margin": 0.05, "all methods": {"on_each_member's_sign": {"agree": 4, "disagree": 0}, "on_each_pair's_order": {"agree": 6, "disagree": 0}}, "PBE0-D3(BJ) against ωB97M-V": {"on_each_member's_sign": {"agree": 4, "disagree": 0}, "on_each_pair's_order": {"agree": 6, "disagree": 0}, "mean_difference": -0.09, "mean_absolute_difference_as_percent_of_the_mean_size": 4.4, "mean_absolute_difference_in_changes_between_members_as_percent_of_their_mean_size": 2.9}, "r²SCAN-D4 against ωB97M-V": {"on_each_member's_sign": {"agree": 4, "disagree": 0}, "on_each_pair's_order": {"agree": 6, "disagree": 0}, "mean_difference": -0.158, "mean_absolute_difference_as_percent_of_the_mean_size": 7.8, "mean_absolute_difference_in_changes_between_members_as_percent_of_their_mean_size": 1.1}, "B2GP-PLYP-D3(BJ) against ωB97M-V": {"on_each_member's_sign": {"agree": 4, "disagree": 0}, "on_each_pair's_order": {"agree": 6, "disagree": 0}, "mean_difference": -0.035, "mean_absolute_difference_as_percent_of_the_mean_size": 2.0, "mean_absolute_difference_in_changes_between_members_as_percent_of_their_mean_size": 2.1}, "CCSD(T) against ωB97M-V": {"on_each_member's_sign": {"agree": 4, "disagree": 0}, "on_each_pair's_order": {"agree": 6, "disagree": 0}, "mean_difference": -0.03, "mean_absolute_difference_as_percent_of_the_mean_size": 1.7, "mean_absolute_difference_in_changes_between_members_as_percent_of_their_mean_size": 1.8}}}, {"quantity": "the threshold at 0 K of dissociative ionisation, in eV", "methods_and_checks": ["A threshold is the least energy that an electron has to bring for the parts at rest, with no barrier or resonance calculated, and a negative one means that the step gives out energy. Single points in PySCF, in a triple-zeta basis with diffuse functions (quadruple zeta for CCSD(T)), on ωB97X-D3(BJ) structures, with a shared spin–orbit shift and, unless the value is vertical, zero-point energy. A member may never have been made. Each ion has the lowest form that any start reached. Other isomers weren't searched for, and may lie lower. The check that follows covers only the members that are marked as within it. On 16 measured thresholds of dissociative ionisation (of halomethanes, three hydrides and three carbonyls), ωB97M-V is off by a mean of 0.25 eV (2.1%), which passes the limit of 3% that was set beforehand, as do its trends."], "members": [{"member": "e⁻ + SiH2MeCl → SiH2Cl⁺ + CH3 + 2 e⁻ (X = Me)", "ωB97M-V": 11.69, "PBE0-D3(BJ)": 11.72, "r²SCAN-D4": 11.61, "B2GP-PLYP-D3(BJ)": 11.62, "CCSD(T)": 11.72}, {"member": "e⁻ + SiH2FCl → SiH2Cl⁺ + F + 2 e⁻ (X = F)", "ωB97M-V": 14.36, "PBE0-D3(BJ)": 14.3, "r²SCAN-D4": 14.46, "B2GP-PLYP-D3(BJ)": 14.36, "CCSD(T)": 14.48}, {"member": "e⁻ + SiH2ClBr → SiH2Cl⁺ + Br + 2 e⁻ (X = Br)", "ωB97M-V": 11.72, "PBE0-D3(BJ)": 11.89, "r²SCAN-D4": 11.94, "B2GP-PLYP-D3(BJ)": 11.75, "CCSD(T)": 11.81}, {"member": "e⁻ + SiH2ClI → SiH2Cl⁺ + I + 2 e⁻ (X = I)", "ωB97M-V": 10.89, "PBE0-D3(BJ)": 11.11, "r²SCAN-D4": 11.11, "B2GP-PLYP-D3(BJ)": 10.95, "CCSD(T)": 10.97}], "agreement": {"margin": 0.05, "all methods": {"on_each_member's_sign": {"agree": 4, "disagree": 0}, "on_each_pair's_order": {"agree": 5, "disagree": 0, "too_close_to_tell": 1}}, "PBE0-D3(BJ) against ωB97M-V": {"on_each_member's_sign": {"agree": 4, "disagree": 0}, "on_each_pair's_order": {"agree": 5, "disagree": 0, "too_close_to_tell": 1}, "mean_difference": 0.09, "mean_absolute_difference_as_percent_of_the_mean_size": 1.0, "mean_absolute_difference_in_changes_between_members_as_percent_of_their_mean_size": 9.4}, "r²SCAN-D4 against ωB97M-V": {"on_each_member's_sign": {"agree": 4, "disagree": 0}, "on_each_pair's_order": {"agree": 5, "disagree": 0, "too_close_to_tell": 1}, "mean_difference": 0.115, "mean_absolute_difference_as_percent_of_the_mean_size": 1.3, "mean_absolute_difference_in_changes_between_members_as_percent_of_their_mean_size": 9.8}, "B2GP-PLYP-D3(BJ) against ωB97M-V": {"on_each_member's_sign": {"agree": 4, "disagree": 0}, "on_each_pair's_order": {"agree": 5, "disagree": 0, "too_close_to_tell": 1}, "mean_difference": 0.005, "mean_absolute_difference_as_percent_of_the_mean_size": 0.3, "mean_absolute_difference_in_changes_between_members_as_percent_of_their_mean_size": 4.0}, "CCSD(T) against ωB97M-V": {"on_each_member's_sign": {"agree": 4, "disagree": 0}, "on_each_pair's_order": {"agree": 5, "disagree": 0, "too_close_to_tell": 1}, "mean_difference": 0.08, "mean_absolute_difference_as_percent_of_the_mean_size": 0.7, "mean_absolute_difference_in_changes_between_members_as_percent_of_their_mean_size": 2.7}}}, {"quantity": "the threshold at 0 K of dissociative attachment, with the electron on what remains, in eV", "methods_and_checks": ["A threshold is the least energy that an electron has to bring for the parts at rest, with no barrier or resonance calculated, and a negative one means that the step gives out energy. Single points in PySCF, in a triple-zeta basis with diffuse functions (quadruple zeta for CCSD(T)), on ωB97X-D3(BJ) structures, with a shared spin–orbit shift and, unless the value is vertical, zero-point energy. A member may never have been made. Each ion has the lowest form that any start reached. Other isomers weren't searched for, and may lie lower. Thresholds of attachment aren't checked against measurements."], "members": [{"member": "e⁻ + SiH2MeCl → SiH2Cl⁻ + CH3 (X = Me)", "ωB97M-V": 2.01, "PBE0-D3(BJ)": 1.99, "r²SCAN-D4": 1.88, "B2GP-PLYP-D3(BJ)": 2.06, "CCSD(T)": 2.02}, {"member": "e⁻ + SiH2FCl → SiH2Cl⁻ + F (X = F)", "ωB97M-V": 4.68, "PBE0-D3(BJ)": 4.57, "r²SCAN-D4": 4.73, "B2GP-PLYP-D3(BJ)": 4.8, "CCSD(T)": 4.78}, {"member": "e⁻ + SiH2ClBr → SiH2Cl⁻ + Br (X = Br)", "ωB97M-V": 2.04, "PBE0-D3(BJ)": 2.16, "r²SCAN-D4": 2.22, "B2GP-PLYP-D3(BJ)": 2.19, "CCSD(T)": 2.11}, {"member": "e⁻ + SiH2ClI → SiH2Cl⁻ + I (X = I)", "ωB97M-V": 1.21, "PBE0-D3(BJ)": 1.38, "r²SCAN-D4": 1.38, "B2GP-PLYP-D3(BJ)": 1.4, "CCSD(T)": 1.27}], "agreement": {"margin": 0.05, "all methods": {"on_each_member's_sign": {"agree": 4, "disagree": 0}, "on_each_pair's_order": {"agree": 5, "disagree": 0, "too_close_to_tell": 1}}, "PBE0-D3(BJ) against ωB97M-V": {"on_each_member's_sign": {"agree": 4, "disagree": 0}, "on_each_pair's_order": {"agree": 5, "disagree": 0, "too_close_to_tell": 1}, "mean_difference": 0.04, "mean_absolute_difference_as_percent_of_the_mean_size": 4.2, "mean_absolute_difference_in_changes_between_members_as_percent_of_their_mean_size": 9.4}, "r²SCAN-D4 against ωB97M-V": {"on_each_member's_sign": {"agree": 4, "disagree": 0}, "on_each_pair's_order": {"agree": 5, "disagree": 0, "too_close_to_tell": 1}, "mean_difference": 0.0675, "mean_absolute_difference_as_percent_of_the_mean_size": 5.3, "mean_absolute_difference_in_changes_between_members_as_percent_of_their_mean_size": 10.1}, "B2GP-PLYP-D3(BJ) against ωB97M-V": {"on_each_member's_sign": {"agree": 4, "disagree": 0}, "on_each_pair's_order": {"agree": 5, "disagree": 0, "too_close_to_tell": 1}, "mean_difference": 0.128, "mean_absolute_difference_as_percent_of_the_mean_size": 5.1, "mean_absolute_difference_in_changes_between_members_as_percent_of_their_mean_size": 4.3}, "CCSD(T) against ωB97M-V": {"on_each_member's_sign": {"agree": 4, "disagree": 0}, "on_each_pair's_order": {"agree": 5, "disagree": 0, "too_close_to_tell": 1}, "mean_difference": 0.06, "mean_absolute_difference_as_percent_of_the_mean_size": 2.4, "mean_absolute_difference_in_changes_between_members_as_percent_of_their_mean_size": 2.7}}}]}